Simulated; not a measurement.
{"formula": "NiCuZnGa", "space_group": "F-43m", "property": "optical response and colour of a metal", "method": {"name": "r²SCAN", "program": "dft", "known_error": "In our tests on 21 metals, its reflectance near 633 nm missed the measured one by 4 percentage points in the median, but by 19 to 28 in copper, TiN and AuAl₂, and in an earlier test by 38 in VN."}, "notes": ["The spectrum is that of independent particles, without local fields or spin–orbit coupling. The free electrons' damping isn't calculated, but taken as 0.1 eV. The transitions between bands are smeared by 0.1 eV, and their lifetimes, which would smooth peaks and dips, are left out.", "A reflectance is a flat surface's at normal incidence, and the colour is that of its mirror reflection in daylight. They and ε are means over polarisations. The film is free-standing and has that mean ε, and the sunlight is AM1.5G. The sphere is far smaller than the wavelength, and a value for a range is a mean over photon energy. The dip is the lowest clear local minimum from 390 to 750 nm, and its place is only rough.", "r²SCAN puts the filled d bands of Cu too high, so any transitions from them begin too low, in a true metal by some tenths of an eV.", "The lowest plasmon is taken as the first energy at which ε₁ rises through zero with an ε₂ under 2, or under 5 if that zero is sharp. The strongest peak of energy loss can lie far higher. Over 8 eV ε₁ often grazes zero, so the plasmon can be many eV wide, and another zero could have counted. Its energy hasn't been tested against measurement."], "structure": {"cell": {"a": 5.8}, "sites": [["Ni", "4a", 0, 0, 0], ["Cu", "4b", 0.5, 0.5, 0.5], ["Zn", "4c", 0.25, 0.25, 0.25], ["Ga", "4d", 0.75, 0.75, 0.75]], "relaxed_in": "r²SCAN", "starting_structure": "a calculated one from the Open Quantum Materials Database"}, "values": {"unscreened_plasma_energy_of_free_electrons_eV": 8.11, "lowest_plasmon_eV": 14.38, "interband_onset_eV": null, "reflectance_percent": {"450 nm": 49, "550 nm": 28, "633 nm": 48, "650 nm": 52}, "permittivity_at_633_nm": {"ε1": -3.1, "ε2": 6.3}, "dip_in_reflectance": {"wavelength_nm": 560, "reflectance_percent": 28}, "interband_ε2": {"0.5 eV": 8.8, "0.75 eV": 3.4, "1 eV": 2.5, "1.25 eV": 1.7, "1.5 eV": 2.5, "2 eV": 5.4, "3 eV": 17, "5 eV": 14}, "plasmonic_quality_−ε1/ε2_at_633_nm": 0.5, "colour_CIELAB": {"L*": 66, "a*": 16, "b*": -16, "C*": 23}, "sunlight_absorbed_by_an_opaque_piece_percent": 31, "daylight_through_a_10_nm_film_percent": 49, "absorption_of_a_small_sphere_in_water_um2_per_um3": {"400 to 700 nm": 20, "700 to 1350 nm": 5.1}, "mean_interband_ε2_from_800_to_2500_nm": 3.0}, "ground_state": {"method": "r²SCAN", "program": "dft", "energy_above_hull_meV_per_atom": 55, "magnetic_order": "none"}, "notes_on_the_results": {"notes": ["The mean ε₁ first rises through zero at 2.12 eV, but with an ε₂ of 5.9 that is too damped to count as a plasmon. The lowest zero that is sharp, or has little loss, is the plasmon at 14.38 eV.", "Up to 8 eV, the mean ε₂ of the transitions between bands has local peaks of 17 at 2.8 eV and 15 at 5.0 eV. It is already over 1 at 0.3 eV, the lowest energy that is looked at, so no onset is given. A clear window, in which it stays under 1 just above the plasmon, is looked for only where the plasmon lies under 5 eV.", "Between 0.5 and 5 eV, a small sphere of it in water absorbs with its most prominent peak at 1.99 eV, where its cross-section for each volume is 34 μm² per μm³ and ε is −2.6 + 6.2i. The sphere's plasmon needs ε₁ near −3.5 and a small ε₂."]}, "run_times": {"this_property": ["r²SCAN single point with independent-particle optics (4 atoms, 11×11×11 k-mesh, 54 bands, k·p interpolation between the k-points): 26 s on 4 vCPUs (AMD EPYC)."]}}